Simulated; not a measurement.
{"formula": "Ta5W5Mo2", "space_group": "C2/m", "property": "plasma frequency and Fermi velocity", "method": {"name": "r²SCAN", "program": "The DFT code and BoltzTraP2 26.3.1", "known_error": "In our tests on 28 metals, its plasma frequencies missed the measured ones by 13% in the median and were mostly too high, most of all in the magnets Fe and FeSn, at 1.7 and 2.6 times the measured."}, "notes": ["BoltzTraP2 interpolated the bands from 2101 irreducible k-points. The sums over the Fermi surface are at 300 K, without spin–orbit coupling. The plasma frequency is Drude's, unscreened. All electrons are taken to have one mean free path λ, which isn't calculated. Correlations that make electrons heavier are left out."], "structure": {"cell": {"a": 9.671, "b": 4.529, "c": 9.641, "beta": 109.37}, "sites": [["Ta", "2a", 0, 0, 0], ["Ta", "4i", 0.1628, 0, 0.5025], ["Ta", "4i", 0.2547, 0, 0.2507], ["W", "2d", 0, 0.5, 0.5], ["W", "4i", 0.3303, 0, 0.9948], ["W", "4i", 0.4206, 0, 0.7522], ["Mo", "4i", 0.0821, 0, 0.7539]], "relaxed_in": "r²SCAN", "starting_structure": "a calculated one from the Alexandria database"}, "values": {"plasma_frequency_eV": 5.82, "rms_fermi_velocity_1e5_m_per_s": 6.37, "resistivity_times_mean_free_path_1e-16_ohm_m2": 10.0, "lowest_plasma_frequency_eV": 5.45, "highest_plasma_frequency_eV": 6.24, "resistivity_times_mean_free_path_along_best_axis_1e-16_ohm_m2": 8.79, "resistivity_times_mean_free_path_along_worst_axis_1e-16_ohm_m2": 11.1}, "ground_state": {"method": "r²SCAN", "program": "dft", "energy_above_hull_meV_per_atom": 28, "magnetic_order": "none"}, "notes_on_the_results": {"notes": ["The plasma frequency is 6.24 eV along b, 5.75 at 6° from the normal to the bc plane and 5.45 at 6° from c, with a root mean square of 5.82. On their own k-mesh, these sums have 0.53 states per eV and atom at the Fermi level.", "The resistivity times λ is 8.79 × 10⁻¹⁶ Ω m² along b, 10.4 at 3° from the normal to the bc plane and 11.1 at 3° from c, with a harmonic mean of 10.0."]}, "run_times": {"this_property": ["r²SCAN single point with band energies, 8 runs (12 atoms, 240 k-points): from 13 s (bands at 116 k-points) to 39 s (bands at 1,051 k-points) on 16 vCPUs (AMD EPYC), summing to 4.0 min.", "BoltzTraP2, band interpolation and Boltzmann transport, 4 runs (12 atoms, 8 bands): from 7 s (116 irreducible k-points) to 24 s (2,101 irreducible k-points) on 4 vCPUs (Intel Xeon), summing to 50 s.", "Together these used 67 vCPU-minutes."]}}